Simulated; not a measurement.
{"formula": "SrCu2Ge2", "space_group": "I4/mmm", "property": "surface energy and work function", "of": {"face": "(1 0 1)", "terminations": ["Sr, with Cu at 0.98 Å beneath it as cut", "Cu, with Ge at 0.48 Å beneath it as cut"]}, "method": {"name": "r²SCAN on a slab", "program": "dft", "known_error": "In our r²SCAN tests, work functions were 0.2 eV too low on average and up to 0.7 (37 faces of 16 crystals), and five elements' mean surface energies within 21% of measurement; compounds' are untested."}, "notes": ["The surface stress is rough: in our test on one face of a metal, it went from 0.8 to 1.9 N/m with the mesh and the thickness.", "The cut breaks 17.0 Sr–Cu (3.32 Å), 17.0 Sr–Ge (3.27 Å), 8.5 Cu–Cu (3.01 Å) and 8.5 Cu–Ge (2.47 Å) bonds per nm², for the two new faces together.", "The slab's two sides differ, so its energy and stress are their means, and any pair of numbers is in the order of the terminations.", "The slab is bare and stoichiometric. A learned potential (PET-OMat) chose its cut and starting positions, from which r²SCAN relaxed it, with its middle held. A reconstruction may have been missed, and no other thickness was tried."], "values": {"mean_surface_energy_J_per_m2": 1.13, "work_function_eV": [1.88, 4.86], "mean_tensile_surface_stress_averaged_over_directions_N_per_m": 0.7, "outer_atoms_move_out_from_slab_middle_A": [{"Sr": -0.16}, {"Cu": -0.43}]}, "structure": {"cell": {"a": 4.25, "c": 10.199}, "sites": [["Sr", "2a", 0, 0, 0], ["Cu", "4d", 0, 0.5, 0.25], ["Ge", "4e", 0, 0, 0.3728]], "relaxed_in": "r²SCAN", "starting_structure": "a calculated one from the Materials Project", "slab": {"atoms": 20, "thickness_A": 15.7, "surface_cell": {"a": 4.25, "b": 5.92, "gamma": 111.0}}}, "ground_state": {"method": "r²SCAN", "program": "dft", "energy_above_hull_meV_per_atom": 0, "magnetic_order": "none"}, "notes_on_the_results": {"notes": ["Another cut of this face gives 1.04 J/m²."]}, "run_times": {"this_property": ["The learned potential PET-OMat, first guess at the structure, which DFT may not use (5 atoms): 8 s on 4 vCPUs (AMD EPYC).", "The learned potential PET-OMat, screening and relaxations of candidate slabs, 3 runs (at most 112 atoms): from 33 s (1 face) to 2.1 min (13 faces) on 16 vCPUs (Intel Xeon), summing to 3.3 min.", "r²SCAN relaxation in a fixed cell, 5 runs (cell with vacuum): from 37 s (30 atoms, 45 k-points, 4 steps) to 90 s (40 atoms, 35 k-points, 5 steps) on 16 vCPUs (AMD EPYC), summing to 5.5 min.", "r²SCAN single point (30 atoms, 91 k-points, cell with vacuum): 5 s on one H100 GPU.", "r²SCAN single point, 2 runs (5 atoms): 59 s (2,873 k-points) and 77 s (2,275 k-points) on 4 vCPUs.", "r²SCAN single point, 7 runs: from 24 s (10 atoms, 1,183 k-points) to 1.7 min (40 atoms, 70 k-points, cell with vacuum) on 16 vCPUs (AMD EPYC), summing to 6.9 min.", "Together these used 4.4 vCPU-hours and 5 s of an H100.", "These runs were for 5 cuts of its faces together."]}}